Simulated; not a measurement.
{"formula": "ZrW4O12", "space_group": "I4/mmm", "property": "surface energy and work function", "of": {"face": "(1 0 0)", "terminations": ["2 O, with W4O4 at 0.37 Å beneath it as cut", "ZrO4, with 2 O at 1.54 Å beneath it as cut"]}, "method": {"name": "r²SCAN on a slab", "program": "dft", "known_error": "In our r²SCAN tests, work functions were 0.2 eV too low on average and up to 0.7 (37 faces of 16 crystals), and five elements' mean surface energies within 21% of measurement; compounds' are untested."}, "notes": ["The surface stress is rough: in our test on one face of a metal, it went from 0.8 to 1.9 N/m with the mesh and the thickness.", "The cut breaks 7.2 W–O (1.96 Å) and 3.6 Zr–O (2.30 Å) bonds per nm², for the two new faces together.", "The slab's two sides differ, so its energy and stress are their means, and any pair of numbers is in the order of the terminations.", "The slab's atoms weren't shaken in DFT, so any distortion that orders the orbitals at the face may have been missed. In our tests with a U on six faces whose ions have a choice of orbitals, shaking lowered two surface energies, by 12 and 23%.", "The slab is bare and stoichiometric. A learned potential (PET-OMat) chose its cut and starting positions, from which r²SCAN relaxed it, with its middle held. A reconstruction may have been missed, and no other thickness was tried.", "The values leave out spin–orbit coupling."], "caution": "Some of these results are doubtful; see the notes after them.", "structure": {"cell": {"a": 7.61, "c": 7.296}, "sites": [["Zr", "2a", 0, 0, 0], ["W", "8f", 0.25, 0.25, 0.25], ["O", "8h", 0.298, 0.298, 0], ["O", "16n", 0, 0.2431, 0.1878]], "relaxed_in": "r²SCAN", "starting_structure": "a calculated one from the Alexandria database", "slab": {"atoms": 51, "thickness_A": 11.4, "surface_cell": {"a": 7.3, "b": 7.61, "gamma": 90.0}}}, "values": {"mean_surface_energy_J_per_m2": 1.04, "work_function_eV": [3.61, 4.89], "mean_tensile_surface_stress_averaged_over_directions_N_per_m": 0.4, "outer_atoms_move_out_from_slab_middle_A": [{"O": 0.02}, {"O": -0.13, "Zr": -0.4}]}, "ground_state": {"method": "r²SCAN", "program": "dft", "energy_above_hull_meV_per_atom": 118, "magnetic_order": "none"}, "notes_on_the_results": {"notes": ["In r²SCAN+U (U = 3 eV on W) the crystal has a gap of 0.41 eV. Here it's relaxed and cut without the U, which our slabs keep only for closed shells, or for magnets with a clear gap. The slab's d or f electrons may still have settled in other orbitals than the crystal's, which isn't checked directly."]}, "run_times": {"this_property": ["The learned potential PET-OMat, first guess at the structure, which DFT may not use (17 atoms): 8 s on 4 vCPUs (AMD EPYC).", "The learned potential PET-OMat, screening and relaxations of candidate slabs, 3 runs (at most 112 atoms): from 3.0 min (1 face) to 17 min (13 faces) on 16 vCPUs, summing to 23 min.", "r²SCAN relaxation in a fixed cell, 3 runs (cell with vacuum): from 89 s (51 atoms, 25 k-points, 9 steps) to 3.5 min (85 atoms, 15 k-points, 9 steps) on 16 vCPUs, summing to 6.6 min.", "r²SCAN single point, 6 runs: from 29 s (17 atoms, 1,053 k-points) to 3.4 min (85 atoms, 40 k-points, cell with vacuum) on 16 vCPUs, summing to 7.5 min.", "Together these used 10 vCPU-hours.", "These runs were for 3 cuts of its faces together."]}}